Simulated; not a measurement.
{"formula": "Ag2CdSnSe2S2", "space_group": "C2", "property": "second-order optical susceptibility", "method": {"name": "r²SCAN perturbation theory to third order, for the electrons at low frequency with the ions held, on the structure from r²SCAN+rVV10", "program": "The DFT code, with our own scripts for the figures over directions", "known_error": "The error of these figures isn't known, since our tests against measurement counted no such run."}, "notes": ["The response has local fields but no excitons, and keeps r²SCAN's own gap, which is about 0.4 eV on its k-mesh, though a mesh can miss the band edges.", "Where a cation has a lone pair, as Pb, Bi and Sn can, r²SCAN can greatly overstate the polar distortion, as it did in PbTiO₃ and Sn₂P₂S₆.", "The values leave out spin–orbit coupling.", "The remaining notes are on the crystal's structure and ground state.", "r²SCAN+rVV10 puts Cu's and Ag's filled d levels too high, so such a compound's gap is typically 0.6 to 1.1 eV too narrow, and can close."], "caution": "Some of these results are doubtful; see the notes after them.", "values": {"powder_d_pm_per_V": null, "largest_d_with_pump_and_harmonic_polarised_alike_pm_per_V": null}, "structure": {"cell": {"a": 13.42, "b": 5.813, "c": 5.84, "beta": 115.35}, "sites": [["Ag", "4c", 0.2498, 0, 0.2867], ["Cd", "2a", 0, 0.5089, 0], ["Sn", "2b", 0, 0.0143, 0.5], ["Se", "4c", 0.1295, 0.7674, 0.867], ["S", "4c", 0.1168, 0.2491, 0.372]], "relaxed_in": "r²SCAN+rVV10", "starting_structure": "a calculated one from the Open Quantum Materials Database"}, "ground_state": {"method": "r²SCAN+rVV10", "program": "dft", "energy_above_hull_meV_per_atom": 20, "magnetic_order": "none"}, "notes_on_the_results": {"notes": ["This run failed a check, so its figures are only in these notes, as calculated, and aren't given as values. In r²SCAN+rVV10 the least direct gap is only 0.40 eV, under our limit of 0.7 eV, below which a response of third order depends strongly on the gap, and may not be converged.", "d = χ⁽²⁾/2 in pm/V, with x along a, y along b and z normal to both: d₂₃ = −18.5, d₂₂ = −13.5, d₁₄ = −11.7, d₁₆ = −4.76, and symmetry gives the rest.", "Kurtz and Perry's root mean square over orientations, as for a powder, is 18.2 pm/V. With the pump and its harmonic polarised alike, d reaches 32.1 pm/V, at θ = 48° from z and φ = 59° from x.", "The electrons' refractive index at low frequency is 2.792 for light polarised at θ = 51° from z and φ = 180° from x; 2.813 along b; 2.861 at θ = 39° from z and φ = 0° from x (x lies along a, and z is normal to a and b). Miller's ratio, the powder's d over the cube of the mean susceptibility of 6.97, is 0.054 pm/V. The run bounds its own numerical error at 0.04 pm/V in an entry of d."]}, "run_times": {"this_property": ["r²SCAN DFPT Raman tensors and χ⁽²⁾ with their ground state (8 atoms, 4×4×4 k-mesh, 9×9×9 k-mesh for the density and further k-points of its own for the field's response): 31 min on 16 vCPUs (AMD EPYC)."]}}